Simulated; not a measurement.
{"formula": "C26H26O8", "space_group": "P-1", "property": "relaxed structure and formation energy", "method": {"name": "r²SCAN+rVV10", "program": "dft", "known_error": "On molecular and organic crystals with hydrogen in our tests, none with a Hubbard U, it put 14 formation energies 0.1 eV per atom below their measured enthalpies, and made volumes 5% too small, on average. Its competing phases and elements may have used any of our builds. Put on one zero, their energies agreed within 0.13 meV per atom in nine of ten, but about one magnetic run in fifty ended in another state."}, "notes": ["The hull is built from a list of measured and predicted phases of these elements, in the same method. Most of those were relaxed by a learned potential and then loosely by DFT, which in a few left the potential's cell as it was.", "The formation energy leaves out zero-point energy, which matters with so much hydrogen.", "The cohesive energy is relative to free atoms, and not to free molecules.", "An organic compound can lie far above the hull and still keep, since its bonds change only over high barriers.", "The groups are judged by their atoms' distances, and leave out bonds to metals.", "A label such as C1 counts that element's sites, in the structure's order.", "The formation energy is relative to graphite, H₂ molecules and O₂ molecules.", "Our list of phases has no other structure of this formula, so none was compared.", "In a crystal of molecules, the gap in r²SCAN+rVV10 was typically 35 to 45% narrower than by G₀W₀ in our tests."], "structure": {"cell": {"a": 5.835, "b": 8.534, "c": 10.96, "alpha": 94.16, "beta": 97.11, "gamma": 94.29}, "sites": [["C", "2i", 0.0199, 0.0421, 0.1267], ["C", "2i", 0.0254, 0.0758, 0.2627], ["C", "2i", 0.1485, 0.8981, 0.9542], ["C", "2i", 0.1714, 0.9402, 0.0804], ["C", "2i", 0.2398, 0.6076, 0.1228], ["C", "2i", 0.2767, 0.4506, 0.1353], ["C", "2i", 0.2782, 0.6541, 0.4702], ["C", "2i", 0.3276, 0.4736, 0.7759], ["C", "2i", 0.379, 0.8937, 0.1603], ["C", "2i", 0.3642, 0.3164, 0.7868], ["C", "2i", 0.4186, 0.7253, 0.1629], ["C", "2i", 0.492, 0.4097, 0.1866], ["C", "2i", 0.4878, 0.7711, 0.5043], ["H", "2i", 0.0412, 0.7701, 0.6112], ["H", "2i", 0.0666, 0.8202, 0.4317], ["H", "2i", 0.07, 0.6393, 0.0861], ["H", "2i", 0.136, 0.3601, 0.1083], ["H", "2i", 0.1597, 0.5059, 0.7366], ["H", "2i", 0.2732, 0.598, 0.3768], ["H", "2i", 0.2681, 0.8221, 0.9173], ["H", "2i", 0.2763, 0.5608, 0.5333], ["H", "2i", 0.2279, 0.2241, 0.7547], ["H", "2i", 0.3537, 0.2886, 0.4982], ["H", "2i", 0.4899, 0.8624, 0.4395], ["H", "2i", 0.5175, 0.287, 0.1997], ["H", "2i", 0.489, 0.8283, 0.5968], ["O", "2i", 0.035, 0.7841, 0.7053], ["O", "2i", 0.0644, 0.727, 0.4783], ["O", "2i", 0.0794, 0.9777, 0.3346], ["O", "2i", 0.4847, 0.0021, 0.7836]], "relaxed_in": "r²SCAN+rVV10", "before_relaxation": {"source": "a measured one from the Crystallography Open Database", "space_group": "P-1", "cell": {"a": 6.101, "b": 8.598, "c": 11.479, "alpha": 94.88, "beta": 98.56, "gamma": 92.42}, "sites": [["C", "2i", 0.016, 0.0336, 0.1223], ["C", "2i", 0.0201, 0.0591, 0.2524], ["C", "2i", 0.15, 0.9053, 0.9548], ["C", "2i", 0.1684, 0.9386, 0.0764], ["C", "2i", 0.2272, 0.6096, 0.1255], ["C", "2i", 0.2592, 0.454, 0.137], ["C", "2i", 0.2636, 0.6693, 0.4734], ["C", "2i", 0.3594, 0.4837, 0.7872], ["C", "2i", 0.3696, 0.8885, 0.1544], ["C", "2i", 0.3885, 0.3273, 0.7965], ["C", "2i", 0.4014, 0.7201, 0.1589], ["C", "2i", 0.4665, 0.4078, 0.1801], ["C", "2i", 0.4729, 0.7649, 0.5049], ["H", "2i", 0.044, 0.8, 0.618], ["H", "2i", 0.062, 0.846, 0.441], ["H", "2i", 0.0877, 0.6406, 0.095], ["H", "2i", 0.141, 0.3802, 0.1158], ["H", "2i", 0.2199, 0.5162, 0.7583], ["H", "2i", 0.2482, 0.6288, 0.391], ["H", "2i", 0.2505, 0.841, 0.9242], ["H", "2i", 0.2694, 0.5808, 0.5207], ["H", "2i", 0.2701, 0.2541, 0.7734], ["H", "2i", 0.4051, 0.298, 0.5081], ["H", "2i", 0.4704, 0.8508, 0.4566], ["H", "2i", 0.4887, 0.3025, 0.187], ["H", "2i", 0.4902, 0.8044, 0.5867], ["O", "2i", 0.0429, 0.8043, 0.7119], ["O", "2i", 0.0722, 0.7547, 0.4915], ["O", "2i", 0.0742, 0.9586, 0.3166], ["O", "2i", 0.4959, 0.0121, 0.7944]]}}, "values": {"formation_energy_eV_per_atom": -0.3, "energy_above_hull_meV_per_atom": 181, "cohesive_energy_eV_per_atom": 5.03, "band_gap_eV": 2.9, "gap_is_direct": false, "least_direct_gap_eV": 2.98, "density_g_per_cm3": 1.44, "volume_Å3_per_atom": 8.97, "magnetic_order": "none", "covalent_groups_of_non_metals_per_formula_unit": {"C22H14O6": 1, "C2H6O": 2}, "dimensions_of_bonding": 0, "is_polar": false, "nearest_neighbours_Å": {"H–O": 0.98, "C–H": 1.08, "C–O": 1.22, "C–C": 1.39}, "neighbours": {"C1, C4 and C11": "3 C at 1.39 to 1.50 Å", "C2": "2 O at 1.22 and 1.31 Å (125° apart) and 1 C at 1.49 Å", "C3, C5, C6, C8, C10 and C12": "1 H at 1.08 to 1.09 Å and 2 C at 1.39 to 1.40 Å (C–C–C 120 to 121°)", "C7": "2 H at 1.09 Å (108° apart), 1 O at 1.45 Å and 1 C at 1.51 Å (O–C–C 112°)", "C9": "1 O at 1.22 Å and 2 C at 1.47 and 1.50 Å", "C13": "3 H at 1.09 Å and 1 C at 1.51 Å", "H1": "1 O at 1.03 Å, facing 1 O at 1.50 Å (O–H···O 172°)", "H2": "1 O at 0.98 Å, facing 1 O at 1.78 Å (O–H···O 174°)", "H3, H4, H5, H6, H7, H8, H9, H10, H11, H12 and H13": "1 C at 1.08 to 1.09 Å", "O1 and O2": "1 H at 0.98 to 1.03 Å and 1 C at 1.31 to 1.45 Å", "O3 and O4": "1 C at 1.22 Å"}, "lowest_mixture_of_other_formulas": [{"formula": "H2O", "space_group": "R-3", "share_of_atoms": 0.4, "formation_energy_eV_per_atom": -1.067, "structure_is_from": "the Materials Project"}, {"formula": "C", "share_of_atoms": 0.392}, {"formula": "CH4", "space_group": "I-43m", "share_of_atoms": 0.208, "formation_energy_eV_per_atom": -0.258, "structure_is_from": "the Materials Project"}], "energy_above_that_mixture_meV_per_atom": 181}, "measured": ["Measured at an unlisted temperature: a = 6.101 Å, b = 8.598 Å, c = 11.479 Å, α = 94.88°, β = 98.56° and γ = 92.42° (Zhu et al., Acta Crystallographica E, 2005; COD 2206319). The relaxed volume is 9.1% smaller. In the measured cell, the relaxed fractional coordinates put every atom but H within 0.27 Å of its measured place, and every H within 0.42 Å. A measured place of H is often rough, above all where it was found with X-rays, which hardly see H and put it too near the atom that it is bonded to."], "notes_on_the_results": {"notes": ["DFT reaches this structure both by itself and after a learned potential has taken the relaxation's first steps. No distortion of lower symmetry was looked for, except any that an order of spins or orbitals brings, so the crystal may be unstable against one.", "Its volume ends 9% smaller than in the measured structure from which it began. The calculation leaves out thermal and zero-point expansion.", "The strongest bonds, judged by their lengths, form separate C₂₂H₁₄O₆ and C₂H₆O groups, and the shortest contact between those is H–O at 1.50 Å. Between atoms other than H it is O–O at 2.53 Å.", "No moments survive from a start with parallel spins.", "The band gap is indirect, from the zone-boundary point k = (0, 0.5, −0.5) to the zone-boundary point k = (0.5, −0.5, 0). The least direct gap lies at the zone-boundary point k = (0.5, −0.5, 0). Here k is in the reciprocal axes of the conventional cell."]}, "run_times": {"relaxation_and_ground_state": ["The learned potential PET-MAD, first guess at the structure, which DFT may not use (60 atoms): 41 s on 4 vCPUs (AMD EPYC).", "r²SCAN+rVV10 single point, 2 runs (60 atoms, spin-polarised): 11 s (16 k-points) and 13 s (20 k-points) on 16 vCPUs (AMD EPYC).", "r²SCAN+rVV10 relaxation, 4 runs (60 atoms): from 7 s (12 k-points, 2 steps) to 32 s (84 k-points, 2 steps) on 16 vCPUs, summing to 89 s.", "r²SCAN+rVV10 single point with band energies, 3 runs (60 atoms, 24 k-points): from 11 s (bands at 15 k-points) to 25 s (bands at 111 k-points) on 16 vCPUs (AMD EPYC), summing to 52 s.", "Together these used 47 vCPU-minutes."]}}